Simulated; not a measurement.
{"formula": "Bi1.917V0.083Te3", "space_group": "R-3m", "property": "random alloy", "of": {"alloy": "(Bi1-xVx)2Te3", "x": 0.042}, "method": {"name": "r²SCAN+rVV10 on a special quasirandom cell of 60 atoms, at 0 K and without the entropy of mixing; the gap is HSE06's without spin–orbit coupling, from that cell's highest filled level to its lowest empty one", "program": "The DFT code, and icet 4.0 for the arrangement", "known_error": "In our tests on 44 magnetic insulators of 3d metals, HSE06 missed the measured gap, mostly an edge of absorption, by 0.7 eV on average, and was usually too wide."}, "notes": ["The gap is that of one small arrangement, whose outermost levels may lie on a few atoms, so it can differ in a larger cell.", "In our tests two codes' mixing energies differed by up to 1.3 meV per atom, which here would be 0.08 eV in the interaction parameter.", "Without a U, r²SCAN's gap in a compound with moments on an open d shell can be several times too narrow, or missing.", "HSE06 can hold up the moments of an open d shell, and open a false gap in a compound that is really a metal, or make a real gap far too wide.", "r²SCAN+rVV10 can choose the wrong magnetic order for an end member, or give one to a crystal that really has none.", "Spin–orbit coupling is left out, which may narrow the gap.", "The cell holds a single V atom, so it shows an isolated impurity and no clusters.", "The distances are means over each shared site's 6 nearest atoms.", "The formation energy is relative to rhombohedral Bi, bcc V and trigonal Te.", "Our list of phases has no other structure of this formula, so none was compared."], "values": {"band_gap_eV": 0.91, "mixing_energy_meV_per_atom": 3.5, "interaction_parameter_eV_per_shared_site": 0.219, "formation_energy_eV_per_atom": -0.274, "net_spin_moment_μB_per_atom": 0.03, "mean_sizes_of_spin_moments_in_atomic_spheres_μB": {"V": 2.09}, "density_g_per_cm3": 7.54, "volume_Å3_per_atom": 34.68, "volume_above_vegards_law_percent": 0.2, "mean_nearest_neighbour_distances_Å": {"Bi–Te": 3.16, "V–Te": 2.85}}, "structure": {"cell": {"a": 4.377, "c": 31.361}, "sites": [[{"Bi": 0.958, "V": 0.042}, "6c", 0, 0, 0.3981], ["Te", "3a", 0, 0, 0], ["Te", "6c", 0, 0, 0.2144]], "relaxed_in": "r²SCAN+rVV10", "starting_structure": "one between the relaxed Bi2Te3 and V2Te3, both begun in the structure of Bi2Te3, which is a measured one from the Crystallography Open Database"}, "ground_state": {"method": "r²SCAN+rVV10", "program": "dft", "energy_above_hull_meV_per_atom": 7}, "notes_on_the_results": {"notes": ["By a learned potential, V2Te3 would distort in this structure and gain 27 meV per atom. Its energy and volume leave that out, while the alloy's cell was free to distort, so the mixing energy may be too low, and the departure from Vegard's law may be the distortion's.", "Among measured and predicted phases the hull is of another form of Bi2Te3 (R-3m), V3Te4 (C2/m) and VTe2 (Pa-3), and lies 4 meV per atom below the end members in this structure, from which the mixing energy is taken.", "The cell's spins were started in the ferromagnetic order that was found for V2Te3. No other start was tried, so a lower state may exist, and a real alloy's spins may be disordered. The mixing energy is taken from each end member's own lowest state, which for Bi2Te3 has no moments.", "One atom has most of the cell's spin, so the net moment is an isolated impurity's, and tells of no order.", "The structure is the supercell's average, in Bi2Te3's symmetry, and the atoms lie up to 0.37 Å from its sites. A learned potential took the relaxation's first steps, and DFT finished it."]}, "run_times": {"this_property": ["r²SCAN+rVV10 single point, 24 runs: from 7 s (5 atoms, 338 k-points, light settings) to 50 s (5 atoms, 288 k-points, spin-polarised, light settings) on 4 vCPUs (Intel Xeon), summing to 9.4 min.", "r²SCAN+rVV10 single point, 13 runs (spin-polarised): from 11 s (10 atoms, 121 k-points, light settings) to 91 s (10 atoms, 144 k-points, light settings) on 16 vCPUs (Intel Xeon), summing to 7.7 min.", "r²SCAN+rVV10 single point (60 atoms, 48 k-points, spin-polarised): 55 min on 32 vCPUs (AMD EPYC).", "r²SCAN+rVV10 relaxation, 6 runs (5 atoms): from 28 s (64 k-points, 5 steps) to 2.1 min (100 k-points, spin-polarised, 9 steps) on 4 vCPUs (Intel Xeon), summing to 5.8 min.", "r²SCAN+rVV10 relaxation, 13 runs: from 31 s (5 atoms, 338 k-points, 8 steps) to 8.2 min (20 atoms, 80 k-points, spin-polarised, 16 steps) on 16 vCPUs (Intel Xeon), summing to 30 min.", "r²SCAN+rVV10 relaxation (60 atoms, 3×3×3 k-mesh, spin-polarised, 4 steps): 62 min on 32 vCPUs (AMD EPYC).", "r²SCAN+rVV10 single point with band energies, 2 runs (5 atoms, 144 k-points): 8 s (bands at 23 k-points) and 20 s (bands at 94 k-points) on 4 vCPUs (Intel Xeon).", "r²SCAN+rVV10 single point with band energies (5 atoms, 735 k-points, bands at 482 k-points, spin-polarised): 38 s on 16 vCPUs (Intel Xeon).", "r²SCAN+rVV10 single point with band energies, 4 runs (60 atoms, 48 k-points, spin-polarised): from 60 min (bands at 15 k-points) to 90 min (bands at 37 k-points) on 32 vCPUs, summing to 5.2 h.", "r²SCAN+rVV10+SOC single point with band energies (5 atoms, 100 k-points, bands at 6 k-points): 28 s on 4 vCPUs (Intel Xeon).", "r²SCAN+rVV10+SOC single point with band energies (5 atoms, 100 k-points, with a search for the band edges over many further k-points): 66 s on 16 vCPUs (Intel Xeon).", "The learned potential PET-OMat, first guess at the structure, which DFT may not use (5 atoms): 12 s on 4 vCPUs (AMD EPYC).", "The learned potential PET-OMat, relaxations of the shaken end members, with the choice of their supercell (60 atoms): 57 s on 4 vCPUs (AMD EPYC).", "icet and the learned potential PET-OMat, search for a special quasirandom structure, and its relaxation to start DFT from (60 atoms): 2.4 min on 4 vCPUs (AMD EPYC).", "r²SCAN+rVV10 relaxation, with its SCF unconverged (60 atoms, 3×3×3 k-mesh, spin-polarised, 4 steps): 3.7 h on 32 vCPUs (AMD EPYC).", "r²SCAN+rVV10 relaxation, out of memory (60 atoms, 3×3×3 k-mesh, spin-polarised): 5 s on 32 vCPUs (AMD EPYC).", "r²SCAN+rVV10 relaxation, unconverged (60 atoms, 3×3×3 k-mesh, spin-polarised, 6 steps): 75 min on 32 vCPUs (AMD EPYC).", "HSE06 single point with band energies (60 atoms, 4 k-points, bands at 3 k-points, spin-polarised): 8.9 h on 32 vCPUs (Intel Xeon).", "PBEsol+U single point, 2 runs (60 atoms, 2 k-points, spin-polarised): 69 to 91 s each on 16 vCPUs (AMD EPYC).", "PBEsol+U search for the lowest filling of the orbitals (60 atoms, 2 k-points, spin-polarised, light settings): 45 s on 16 vCPUs (AMD EPYC).", "The DFT code, check of an input that wasn't run, unfinished: 52 s on 32 vCPUs (AMD EPYC).", "Together these used 682 vCPU-hours.", "Of these, the runs added for a random alloy's supercell (methods run: r²SCAN+rVV10, a learned potential, HSE06, PBEsol+U) used 682 vCPU-hours.", "A calculation may also rest on runs that weren't added for it.", "Its runs, timed or not, include those on its pure end members."]}}